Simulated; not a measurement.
{"formula": "Bi2Ti3(PO4)6", "space_group": "R3", "property": "electric field gradients and quadrupole couplings", "method": {"name": "r²SCAN", "program": "dft", "known_error": "In our tests on 74 crystals, 83 quadrupole couplings of various elements lay typically 10% from the measured ones, and within 25% four times in five, though small ones can be far off."}, "notes": ["The gradients are for atoms at rest. Vzz is the tensor's principal value of largest size. A coupling is the size of eQVzz/h, for the isotope's tabulated quadrupole moment Q (Stone, IAEA, INDC(NDS)-0833, 2021, and for Bi arXiv:2503.19488). A site's number counts its element's sites in the structure's order. The gradients are calculated with harder PAW data than usual, which can change the gradients at elements other than Bi by about a tenth.", "Spin–orbit coupling is left out, which can move the gradients at and beside Bi. In our tests it moved some heavy elements' by next to nothing, and Bi's in Bi₂Se₃ by over half."], "caution": "Some of these results are doubtful; see the notes after them.", "values": {"sites": {"Bi1": {"Vzz_1e21_V_per_m2": -9.18, "asymmetry": 0.0, "Vzz_axis": "along c", "isotope": "209Bi", "quadrupole_coupling_size_MHz": 93.7, "highest_NQR_line_MHz": 15.6}, "Bi2": {"Vzz_1e21_V_per_m2": -27.0, "asymmetry": 0.0, "Vzz_axis": "along c", "isotope": "209Bi", "quadrupole_coupling_size_MHz": 275, "highest_NQR_line_MHz": 45.9}, "Ti1": {"Vzz_1e21_V_per_m2": -1.02, "asymmetry": 0.0, "isotope": "49Ti", "quadrupole_coupling_size_MHz": 6.09, "highest_NQR_line_MHz": 1.3}, "Ti2": {"Vzz_1e21_V_per_m2": 0.83, "asymmetry": 0.0, "isotope": "49Ti", "quadrupole_coupling_size_MHz": 4.93, "highest_NQR_line_MHz": 1.06}, "Ti3": {"Vzz_1e21_V_per_m2": 0.54, "asymmetry": 0.0, "isotope": "49Ti", "quadrupole_coupling_size_MHz": 3.24, "highest_NQR_line_MHz": 0.694}, "P1": {"Vzz_1e21_V_per_m2": -3.99, "asymmetry": 0.74}, "P2": {"Vzz_1e21_V_per_m2": 1.1, "asymmetry": 0.4}, "O1": {"Vzz_1e21_V_per_m2": 8.19, "asymmetry": 0.34, "isotope": "17O", "quadrupole_coupling_size_MHz": 5.07, "highest_NQR_line_MHz": 1.49}, "O2": {"Vzz_1e21_V_per_m2": -8.36, "asymmetry": 0.97, "isotope": "17O", "quadrupole_coupling_size_MHz": 5.17, "highest_NQR_line_MHz": 1.37}, "O3": {"Vzz_1e21_V_per_m2": 9.46, "asymmetry": 0.36, "isotope": "17O", "quadrupole_coupling_size_MHz": 5.86, "highest_NQR_line_MHz": 1.72}, "O4": {"Vzz_1e21_V_per_m2": 8.68, "asymmetry": 0.05, "isotope": "17O", "quadrupole_coupling_size_MHz": 5.37, "highest_NQR_line_MHz": 1.61}, "O5": {"Vzz_1e21_V_per_m2": 11.1, "asymmetry": 0.34, "isotope": "17O", "quadrupole_coupling_size_MHz": 6.89, "highest_NQR_line_MHz": 2.02}, "O6": {"Vzz_1e21_V_per_m2": 9.89, "asymmetry": 0.08, "isotope": "17O", "quadrupole_coupling_size_MHz": 6.12, "highest_NQR_line_MHz": 1.83}, "O7": {"Vzz_1e21_V_per_m2": 8.88, "asymmetry": 0.32, "isotope": "17O", "quadrupole_coupling_size_MHz": 5.5, "highest_NQR_line_MHz": 1.62}, "O8": {"Vzz_1e21_V_per_m2": 8.17, "asymmetry": 0.09, "isotope": "17O", "quadrupole_coupling_size_MHz": 5.06, "highest_NQR_line_MHz": 1.52}}}, "structure": {"cell": {"a": 8.387, "c": 22.647}, "sites": [["Bi", "3a", 0, 0, -0.0007], ["Bi", "3a", 0, 0, 0.4687], ["Ti", "3a", 0, 0, 0.1552], ["Ti", "3a", 0, 0, 0.6375], ["Ti", "3a", 0, 0, 0.838], ["P", "9b", -0.0013, 0.3528, 0.5791], ["P", "9b", 0.0187, 0.7263, 0.742], ["O", "9b", 0.0073, 0.4535, 0.635], ["O", "9b", 0.0215, 0.8372, 0.0811], ["O", "9b", 0.0454, 0.826, 0.6832], ["O", "9b", 0.078, 0.8665, 0.7912], ["O", "9b", 0.0863, 0.8489, 0.4156], ["O", "9b", 0.1544, 0.4741, 0.8646], ["O", "9b", 0.1852, 0.46, 0.2531], ["O", "9b", 0.1926, 0.4471, 0.5516]], "relaxed_in": "r²SCAN", "starting_structure": "a calculated one from the Alexandria database"}, "ground_state": {"method": "r²SCAN", "program": "dft", "energy_above_hull_meV_per_atom": 66, "magnetic_order": "none"}, "notes_on_the_results": {"notes": ["By Löwdin's projections, Bi1's p orbital along the axis of Vzz holds 0.47 electrons, and the two across it 0.45 each on average; Bi2's p orbital along the axis of Vzz holds 0.56 electrons, and the two across it 0.44 each on average. These counts move charge from anions to cations, so they compare only between sites with like neighbours, and to about 0.03 electron. In our tests an imbalance of under 0.2 electron followed the gradient poorly.", "Where the asymmetry is near 1, Vzz's sign and axis say little.", "The remaining notes are on the crystal's structure and ground state.", "Without spin–orbit coupling, a wide gap in r²SCAN of an oxide of Bi is typically within about 10% of the measured edge of absorption."]}, "run_times": {"this_property": ["r²SCAN single point with electric field gradients (35 atoms, 98 k-points, 800 eV cutoff): 39 s on 16 vCPUs (AMD EPYC).", "r²SCAN single point (35 atoms, 98 k-points): 27 s on 16 vCPUs (AMD EPYC).", "Together these used 18 vCPU-minutes."]}}